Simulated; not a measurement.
{"formula": "La3Au2In3", "space_group": "P-62m", "property": "Bader charges", "method": {"name": "r²SCAN, with Bader's analysis of the density", "program": "our DFT code", "known_error": "In our tests on over 100 crystals, our DFT code's and VASP's mean charges of an element differed by 0.01 e in the median, and by about 0.3 e at most, in perchlorates, where our DFT code's match a calculation with all the electrons."}, "notes": ["A Bader charge is not an oxidation state: in a salt it's usually smaller, and in an alloy it also counts how the atoms share the space.", "Our own script averages the atoms' charges, and gives any maximum of the density on a bond between two like atoms of a non-metal or metalloid to those atoms.", "Electrons between the atoms, as in an electride, count as an atom's unless the density has a maximum there.", "The values leave out spin–orbit coupling."], "values": {"mean_charges_e": {"La": 1.46, "Au": -1.39, "In": -0.53}, "mean_basin_volumes_Å3": {"La": 23.4, "Au": 29.1, "In": 31.2}}, "structure": {"cell": {"a": 8.017, "c": 3.988}, "sites": [["La", "3f", 0.4097, 0, 0], ["Au", "2d", "1/3", "2/3", 0.5], ["In", "3g", 0.7726, 0, 0.5]], "relaxed_in": "r²SCAN", "starting_structure": "a calculated one from the Alexandria database"}, "ground_state": {"method": "r²SCAN", "program": "our DFT code", "energy_above_hull_meV_per_atom": 45, "magnetic_order": "none"}, "run_times": {"this_property": ["Our DFT code, r²SCAN single point with Bader charges (8 atoms, 468 k-points): 28 s on 4 vCPUs (AMD EPYC)."]}}